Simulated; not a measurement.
{"formula": "BaSrMgSbP", "space_group": "Cmc2_1", "property": "orbital make-up of the electronic states", "method": {"name": "r²SCAN+rVV10, with Löwdin's projections of the states", "program": "our DFT code", "known_error": "In our tests on 61 crystals, our DFT code and VASP agreed within 0.05 eV on a centre and 1 point on a share nine times in ten, but another choice of orbitals often changes a share by 10 to 60% of itself, and typically moves a centre by 0.1 eV, or by 0.3 for an early metal's d and 0.7 for a metal's p."}, "notes": ["Our DFT code projects the states on free atoms' orbitals, made orthogonal by Löwdin's method, and our own script averages over energy, so counts and shares are approximate.", "A shell's centre is the mean energy of the middle 80% of its filled states, over all its element's atoms, and its marks are the means around their 10% and 90% points. Its count includes its share of the bonds, so a formally empty shell has one too.", "Energies are from the valence-band top, and states are counted down to −17 eV. A shell may have gaps between its marks, so its centre is a mean and needn't be a level. Weight in a distant band can pull a mark far out, and the centre too.", "The shares of the highest filled and the lowest empty state are means over any states that are degenerate with them. Those within 0.3 eV can differ, since a flatter band nearby can outweigh that state.", "The rest of the states lies in shells that aren't named, such as most elements' outer s, or in no orbital, as between the atoms. Most metals' empty p shells aren't projected on, so their neighbours' counts and shares take in part of that weight.", "The empty d shells of Ba and Sr are projected on for the shares, and not for the counts.", "The d shells of Ba and Sr are wide enough to take in part of the neighbours' states, so their weight in the filled states can be too high.", "These states are calculated without spin–orbit coupling, which would split Ba 5p and Sb 5p.", "The remaining notes are on the crystal's structure and ground state.", "Without spin–orbit coupling, a narrow gap in r²SCAN+rVV10 of a compound of Sb, Te, Hg or Tl can be too wide as well as too narrow."], "structure": {"cell": {"a": 4.579, "b": 17.342, "c": 8.055}, "sites": [["Ba", "4a", 0, 0.2185, 0], ["Sr", "4a", 0, 0.0365, 0.3668], ["Mg", "4a", 0, 0.4062, 0.2059], ["Sb", "4a", 0, 0.4329, 0.572], ["P", "4a", 0, 0.1592, 0.6277]], "relaxed_in": "r²SCAN+rVV10", "starting_structure": "a calculated one from the Open Quantum Materials Database"}, "values": {"filled_shells": {"Ba 5p": {"electrons_per_atom": 6.0, "centre_eV": -13.4, "lower_mark_eV": -13.6, "upper_mark_eV": -13.0}, "Sb 5s": {"electrons_per_atom": 1.8, "centre_eV": -8.36, "lower_mark_eV": -8.6, "upper_mark_eV": -7.4}, "Sb 5p": {"electrons_per_atom": 4.9, "centre_eV": -1.42, "lower_mark_eV": -2.9, "upper_mark_eV": -0.6}, "P 3p": {"electrons_per_atom": 5.0, "centre_eV": -1.69, "lower_mark_eV": -3.1, "upper_mark_eV": -0.9}}, "shares_within_0.3_eV_of_the_valence_band_top_percent": {"Sb 5p": 71, "Sr 4d": 9, "P 3p": 8, "Ba 5d": 8, "the rest": 3}, "shares_within_0.3_eV_of_the_conduction_band_bottom_percent": {"Ba 5d": 51, "Sr 4d": 23, "P 3p": 4, "Sb 5p": 2, "Sb 5s": 1, "the rest": 19}, "shares_of_the_highest_filled_state_percent": {"Sb 5p": 78, "P 3p": 7, "Ba 5d": 7, "Sr 4d": 6, "the rest": 3}, "shares_of_the_lowest_empty_state_percent": {"Ba 5d": 50, "Sr 4d": 27, "P 3p": 4, "Sb 5p": 1, "the rest": 18}}, "ground_state": {"method": "r²SCAN+rVV10", "program": "our DFT code", "energy_above_hull_meV_per_atom": 19, "magnetic_order": "none"}, "notes_on_the_results": {"notes": ["The highest energy at which Ba 5p holds most of the states is −13.21 eV, and the next band begins 3.55 eV above that."]}, "run_times": {"this_property": ["Our DFT code, r²SCAN+rVV10 single point with density of states, 2 runs (10 atoms, 196 k-points, 1,183-point k-mesh for the density of states): 68 to 69 s each on 16 vCPUs (AMD EPYC).", "Of these, the runs added for the analysis of the shells (methods run: r²SCAN+rVV10) used 18 vCPU-minutes.", "Of these, the runs added for the analysis of the band edges (methods run: r²SCAN+rVV10) used 18 vCPU-minutes.", "A calculation may also rest on runs that weren't added for it."]}}